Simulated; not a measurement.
{"material": "SrSnO₃/SrZrO₃ on Sr₀.₅Ca₀.₅HfO₃(001)", "family": "junctions of perovskite oxides", "design": {"substrate": "Sr0.5Ca0.5HfO3", "face": "001", "first": "SrSnO3", "second": "SrZrO3"}, "junction": "SrSnO₃/SrZrO₃ on Sr₀.₅Ca₀.₅HfO₃(001)", "structure": "perovskite", "substrate": "Sr₀.₅Ca₀.₅HfO₃", "face": "(001)", "method": {"program": "dft", "version": "0.2.0 for most permittivities and relaxations of superlattices", "settings": "PAW at 520 eV. Each layer is relaxed in r²SCAN as a strained bulk crystal. Its band edges are those of a dielectric-dependent hybrid, which is PBE0 with its share of exact exchange set once to the inverse of the layer's electronic permittivity in r²SCAN. r²SCAN adds the shifts from a finer k-mesh and from spin–orbit coupling. The potentials at the atoms of an r²SCAN superlattice line up the two layers, whose middles are held while the interfaces relax, and the barriers are the mean of its two interfaces'."}, "check_against_measurements": {"summary": "The barrier for holes was compared with five measured junctions (Schafranek et al., 2011; Treske et al., 2015; Baniecki et al., 2017; Kim et al., 2019; Hoffmann et al., 2026), which are too few for a verdict. Two of the five are photoemission values that their authors think 0.3 and 0.4 eV too small, and two more junctions were left out since laboratories disagree. Its mean error was 0.58 eV in a value, more than the measured values' mean size of 0.34 eV, and 0.43 eV in a change between two junctions, which beats predicting no change (0.73 eV) only through one of the five. Two barriers calculated as 1.1 eV were measured as 0.16 and 0.30 eV, and one calculated as −0.54 eV as 0.15 eV. HSE06, which hadn't been chosen beforehand, did better on the same five, with 0.37 eV in a value and 0.16 eV in a change. The barrier for electrons did worse than predicting no change, with a mean error of 1.2 eV on six junctions, whose values were derived from valence offsets and gaps, or from tunnelling fits that their authors call underestimates (Kim et al., 2017 and 2019; Cho et al., 2021). Alloys and the gaps are unchecked.", "properties": {"barrier for holes": {"bar": "missed, with too few cases, an error in a change of 0.43 eV, against a bar of 0.35 and 0.73 for predicting no change, and an error in a value of 0.58 eV, against a bar of 0.17", "least_change_taken_as_resolved": "0.75 eV"}}, "failed": {"barrier for electrons": "an error in a change of 0.83 eV, against a bar of 0.13 and 0.27 for predicting no change"}}, "warnings": "An alloy is one small ordered cell, the interfaces are undoped, and the atoms don't vibrate. Whether a layer could be grown, or would relax its strain, separate or take another structure, is untested. Each bulk layer keeps a centre of inversion, so a ferroelectric is calculated unpolarised. The superlattice's free planes can polarise. In five junctions with a titanate, barring their moves in the plane changed the r²SCAN line-up by up to 0.05 eV. Relaxed in the DFT code's r²SCAN, eleven alloys' lattice constants lay from 0.1% below to 0.8% above the interpolated ones, so an alloy's strains can be out by that much. Two B cations in equal amounts are in rock-salt order, whose gap may be far from a random alloy's. The layers share an AO plane at one interface and a BO₂ plane at the other, and the barriers are the mean of the two. Those planes leave no charge even where the cations' valences differ, so any electron gas is left out.", "definitions": "The barrier for electrons is the second layer's conduction edge less the first's, and that for holes is the first's valence edge less the second's. Of the four methods, the last is the result, and the only one that the check against measurements speaks of. The substrate only sets the lattice in the plane. Strain is positive under tension, against a lattice that in an alloy is interpolated linearly between calculated ones.", "barriers_from_the_first_layer_into_the_second_eV": {"r²SCAN": {"electrons": 1.531, "holes": 0.064}, "HSE06": {"electrons": 1.718, "holes": -0.02}, "dielectric-dependent hybrid": {"electrons": 1.699, "holes": -0.124}, "that hybrid with spin–orbit coupling": {"electrons": 1.688, "holes": -0.137}}, "calculated_alignment": "staggered (type II)", "layers": [{"material": "SrSnO₃", "is_an_ordered_model_of_an_alloy": false, "strains_along_the_cell_vectors_in_the_plane_percent": [-0.23, -0.23], "principal_strains_in_the_plane_percent": [-0.23, -0.23], "strain_along_the_growth_percent": 0.13, "mean_bonds_A": {"Sn–O": 2.058}, "mean_B_O_B_angles_degrees": {"in the plane": 158.0, "across the plane": 158.4}, "electronic_permittivity_r2scan": 3.97, "share_of_exact_exchange": 0.252, "orbitals_of_the_edges_r2scan": {"valence": {"O 2p": 0.992, "Sr 4p": 0.006}, "conduction": {"O 2s": 0.238, "O 2p": 0.206, "Sn 5s": 0.456, "Sr 4s": 0.008, "Sr 5s": 0.092}}, "gap_eV": {"r²SCAN": 2.662, "HSE06": 3.577, "dielectric-dependent hybrid": 4.321, "that hybrid with spin–orbit coupling": 4.326}, "structure_before_relaxing_A": {"symbols": ["O", "O", "O", "O", "O", "O", "O", "O", "O", "O", "O", "O", "Sn", "Sn", "Sn", "Sn", "Sr", "Sr", "Sr", "Sr"], "cell": [[5.71, 0.0, 0.0], [0.0, 5.71, 0.0], [0.0, 0.0, 8.105052]], "positions": [[1.28475, 1.57025, -0.202615], [4.13975, 1.28475, 0.202615], [1.57025, 4.42525, -0.202615], [4.42525, 4.13975, 0.202615], [0.285516, 0.0, 2.026263], [2.569484, 2.855, 2.026263], [1.28475, 1.57025, 4.255141], [4.13975, 1.28475, 3.849911], [1.57025, 4.42525, 4.255141], [4.42525, 4.13975, 3.849911], [-0.285516, 0.0, 6.078789], [3.140516, 2.855, 6.078789], [0.0, 0.0, 0.0], [2.855, 2.855, 0.0], [0.0, 0.0, 4.052526], [2.855, 2.855, 4.052526], [2.855, 0.0, 2.026263], [0.0, 2.855, 2.026263], [2.855, 0.0, 6.078789], [0.0, 2.855, 6.078789]]}, "structure_after_relaxing_A": {"symbols": ["O", "O", "O", "O", "O", "O", "O", "O", "O", "O", "O", "O", "Sn", "Sn", "Sn", "Sn", "Sr", "Sr", "Sr", "Sr"], "cell": [[5.71, 0.0, 0.0], [0.0, 5.71, 0.0], [0.0, 0.0, 8.104123]], "positions": [[1.235351, 1.617924, 7.820592], [4.090351, 1.237076, 0.283531], [1.619649, 4.472924, 7.820592], [4.474649, 4.092076, 0.283531], [0.378475, 0.074198, 2.026031], [2.476525, 2.929198, 2.026031], [1.235351, 1.617924, 4.335593], [4.090351, 1.237076, 3.76853], [1.619649, 4.472924, 4.335593], [4.474649, 4.092076, 3.76853], [5.331525, -0.074198, 6.078092], [3.233475, 2.780802, 6.078092], [0.0, -0.0, -0.0], [2.855, 2.855, -0.0], [0.0, -0.0, 4.052062], [2.855, 2.855, 4.052062], [2.885908, -0.151786, 2.026031], [-0.030908, 2.703214, 2.026031], [2.824092, 0.151786, 6.078092], [0.030908, 3.006786, 6.078092]]}}, {"material": "SrZrO₃", "is_an_ordered_model_of_an_alloy": false, "strains_along_the_cell_vectors_in_the_plane_percent": [-1.75, -1.75], "principal_strains_in_the_plane_percent": [-1.75, -1.75], "strain_along_the_growth_percent": 1.25, "mean_bonds_A": {"Zr–O": 2.088}, "mean_B_O_B_angles_degrees": {"in the plane": 153.6, "across the plane": 158.7}, "electronic_permittivity_r2scan": 4.25, "share_of_exact_exchange": 0.235, "orbitals_of_the_edges_r2scan": {"valence": {"O 2p": 0.977, "Zr 4p": 0.005, "Sr 5s": 0.009}, "conduction": {"O 2p": 0.026, "Zr 4d": 0.973}}, "gap_eV": {"r²SCAN": 4.258, "HSE06": 5.275, "dielectric-dependent hybrid": 5.896, "that hybrid with spin–orbit coupling": 5.876}, "structure_before_relaxing_A": {"symbols": ["O", "O", "O", "O", "O", "O", "O", "O", "O", "O", "O", "O", "Zr", "Zr", "Zr", "Zr", "Sr", "Sr", "Sr", "Sr"], "cell": [[5.71, 0.0, 0.0], [0.0, 5.71, 0.0], [0.0, 0.0, 8.30779]], "positions": [[1.28475, 1.57025, -0.20768], [4.13975, 1.28475, 0.20768], [1.57025, 4.42525, -0.20768], [4.42525, 4.13975, 0.20768], [0.285521, 0.0, 2.076948], [2.569479, 2.855, 2.076948], [1.28475, 1.57025, 4.361575], [4.13975, 1.28475, 3.946215], [1.57025, 4.42525, 4.361575], [4.42525, 4.13975, 3.946215], [-0.285521, 0.0, 6.230843], [3.140521, 2.855, 6.230843], [0.0, 0.0, 0.0], [2.855, 2.855, 0.0], [0.0, 0.0, 4.153895], [2.855, 2.855, 4.153895], [2.855, 0.0, 2.076948], [0.0, 2.855, 2.076948], [2.855, 0.0, 6.230843], [0.0, 2.855, 6.230843]]}, "structure_after_relaxing_A": {"symbols": ["O", "O", "O", "O", "O", "O", "O", "O", "O", "O", "O", "O", "Zr", "Zr", "Zr", "Zr", "Sr", "Sr", "Sr", "Sr"], "cell": [[5.71, 0.0, 0.0], [0.0, 5.71, 0.0], [0.0, 0.0, 8.322757]], "positions": [[1.165158, 1.690098, 8.028262], [4.020158, 1.164902, 0.294495], [1.689842, 4.545098, 8.028262], [4.544842, 4.019902, 0.294495], [0.380306, 0.093417, 2.080689], [2.474694, 2.948417, 2.080689], [1.165158, 1.690098, 4.455874], [4.020158, 1.164902, 3.866883], [1.689842, 4.545098, 4.455874], [4.544842, 4.019902, 3.866883], [5.329694, -0.093417, 6.242068], [3.235306, 2.761583, 6.242068], [0.0, -0.0, 0.0], [2.855, 2.855, 0.0], [0.0, -0.0, 4.161378], [2.855, 2.855, 4.161378], [2.880512, -0.168167, 2.080689], [-0.025512, 2.686833, 2.080689], [2.829488, 0.168167, 6.242068], [0.025512, 3.023167, 6.242068]]}}], "superlattice": {"thicknesses_A": {"SrSnO₃": 22.3, "SrZrO₃": 27.0}, "atoms_held": [1, 3, 6, 8, 11, 14, 17, 20, 23, 26, 29, 31, 34, 36, 39, 42, 45, 48, 51, 53, 56, 59, 63, 66, 70, 73, 76, 79, 82, 85, 89, 92, 95, 98, 102, 105, 108, 111, 115, 118], "structure_before_relaxing_A": {"symbols": ["O", "O", "O", "O", "O", "O", "O", "O", "O", "O", "O", "O", "O", "O", "O", "O", "O", "O", "O", "O", "O", "O", "O", "O", "O", "O", "O", "O", "O", "O", "O", "O", "O", "Sn", "Sn", "Sn", "Sn", "Sn", "Sn", "Sn", "Sn", "Sn", "Sn", "Sn", "Sr", "Sr", "Sr", "Sr", "Sr", "Sr", "Sr", "Sr", "Sr", "Sr", "Sr", "O", "O", "O", "O", "O", "O", "O", "O", "O", "O", "O", "O", "O", "O", "O", "O", "O", "O", "O", "O", "O", "O", "O", "O", "O", "O", "O", "O", "O", "O", "O", "O", "O", "O", "O", "O", "O", "O", "O", "Zr", "Zr", "Zr", "Zr", "Zr", "Zr", "Zr", "Zr", "Zr", "Zr", "Zr", "Zr", "Zr", "Sr", "Sr", "Sr", "Sr", "Sr", "Sr", "Sr", "Sr", "Sr", "Sr", "Sr", "Sr", "Sr"], "cell": [[5.71, 0.0, 0.0], [0.0, 5.71, 0.0], [0.0, 0.0, 49.335298]], "positions": [[1.235351, 1.617924, 49.051767], [1.235351, 1.617924, 7.820592], [1.235351, 1.617924, 15.924715], [4.090351, 1.237076, 8.387654], [4.090351, 1.237076, 16.491777], [1.619649, 4.472924, 49.051767], [1.619649, 4.472924, 7.820592], [1.619649, 4.472924, 15.924715], [4.474649, 4.092076, 8.387654], [4.474649, 4.092076, 16.491777], [0.378475, 0.074198, 2.026031], [0.378475, 0.074198, 10.130154], [0.378475, 0.074198, 18.234277], [2.476525, 2.929198, 2.026031], [2.476525, 2.929198, 10.130154], [2.476525, 2.929198, 18.234277], [1.235351, 1.617924, 4.335593], [1.235351, 1.617924, 12.439716], [1.235351, 1.617924, 20.543839], [4.090351, 1.237076, 3.76853], [4.090351, 1.237076, 11.872653], [4.090351, 1.237076, 19.976776], [1.619649, 4.472924, 4.335593], [1.619649, 4.472924, 12.439716], [1.619649, 4.472924, 20.543839], [4.474649, 4.092076, 3.76853], [4.474649, 4.092076, 11.872653], [4.474649, 4.092076, 19.976776], [5.331525, 5.635802, 6.078092], [5.331525, 5.635802, 14.182215], [3.233475, 2.780802, 6.078092], [3.233475, 2.780802, 14.182215], [3.233475, 2.780802, 22.286338], [0.0, 0.0, -0.0], [0.0, 0.0, 8.104123], [0.0, 0.0, 16.208246], [2.855, 2.855, 8.104123], [2.855, 2.855, 16.208246], [0.0, 0.0, 4.052062], [0.0, 0.0, 12.156185], [0.0, 0.0, 20.260308], [2.855, 2.855, 4.052062], [2.855, 2.855, 12.156185], [2.855, 2.855, 20.260308], [2.885908, 5.558214, 2.026031], [2.885908, 5.558214, 10.130154], [2.885908, 5.558214, 18.234277], [5.679092, 2.703214, 2.026031], [5.679092, 2.703214, 10.130154], [5.679092, 2.703214, 18.234277], [2.824092, 0.151786, 6.078092], [2.824092, 0.151786, 14.182215], [0.030908, 3.006786, 6.078092], [0.030908, 3.006786, 14.182215], [0.030908, 3.006786, 22.286338], [1.165158, 1.690098, 24.072533], [1.165158, 1.690098, 32.39529], [1.165158, 1.690098, 40.718047], [4.020158, 1.164902, 24.661523], [4.020158, 1.164902, 32.98428], [4.020158, 1.164902, 41.307037], [4.020158, 1.164902, 0.294495], [1.689842, 4.545098, 24.072533], [1.689842, 4.545098, 32.39529], [1.689842, 4.545098, 40.718047], [4.544842, 4.019902, 24.661523], [4.544842, 4.019902, 32.98428], [4.544842, 4.019902, 41.307037], [4.544842, 4.019902, 0.294495], [0.380306, 0.093417, 26.447717], [0.380306, 0.093417, 34.770474], [0.380306, 0.093417, 43.093231], [2.474694, 2.948417, 26.447717], [2.474694, 2.948417, 34.770474], [2.474694, 2.948417, 43.093231], [1.165158, 1.690098, 28.822902], [1.165158, 1.690098, 37.145659], [1.165158, 1.690098, 45.468416], [4.020158, 1.164902, 28.233911], [4.020158, 1.164902, 36.556668], [4.020158, 1.164902, 44.879425], [1.689842, 4.545098, 28.822902], [1.689842, 4.545098, 37.145659], [1.689842, 4.545098, 45.468416], [4.544842, 4.019902, 28.233911], [4.544842, 4.019902, 36.556668], [4.544842, 4.019902, 44.879425], [5.329694, 5.616583, 22.286339], [5.329694, 5.616583, 30.609096], [5.329694, 5.616583, 38.931853], [5.329694, 5.616583, 47.25461], [3.235306, 2.761583, 30.609096], [3.235306, 2.761583, 38.931853], [3.235306, 2.761583, 47.25461], [-0.0, -0.0, 24.367028], [-0.0, -0.0, 32.689785], [-0.0, -0.0, 41.012542], [2.855, 2.855, 24.367028], [2.855, 2.855, 32.689785], [2.855, 2.855, 41.012542], [2.855, 2.855, 0.0], [-0.0, -0.0, 28.528406], [-0.0, -0.0, 36.851163], [-0.0, -0.0, 45.17392], [2.855, 2.855, 28.528406], [2.855, 2.855, 36.851163], [2.855, 2.855, 45.17392], [2.880512, 5.541833, 26.447717], [2.880512, 5.541833, 34.770474], [2.880512, 5.541833, 43.093231], [5.684488, 2.686833, 26.447717], [5.684488, 2.686833, 34.770474], [5.684488, 2.686833, 43.093231], [2.829488, 0.168167, 22.286339], [2.829488, 0.168167, 30.609096], [2.829488, 0.168167, 38.931853], [2.829488, 0.168167, 47.25461], [0.025512, 3.023167, 30.609096], [0.025512, 3.023167, 38.931853], [0.025512, 3.023167, 47.25461]]}, "structure_after_relaxing_A": {"symbols": ["O", "O", "O", "O", "O", "O", "O", "O", "O", "O", "O", "O", "O", "O", "O", "O", "O", "O", "O", "O", "O", "O", "O", "O", "O", "O", "O", "O", "O", "O", "O", "O", "O", "Sn", "Sn", "Sn", "Sn", "Sn", "Sn", "Sn", "Sn", "Sn", "Sn", "Sn", "Sr", "Sr", "Sr", "Sr", "Sr", "Sr", "Sr", "Sr", "Sr", "Sr", "Sr", "O", "O", "O", "O", "O", "O", "O", "O", "O", "O", "O", "O", "O", "O", "O", "O", "O", "O", "O", "O", "O", "O", "O", "O", "O", "O", "O", "O", "O", "O", "O", "O", "O", "O", "O", "O", "O", "O", "O", "Zr", "Zr", "Zr", "Zr", "Zr", "Zr", "Zr", "Zr", "Zr", "Zr", "Zr", "Zr", "Zr", "Sr", "Sr", "Sr", "Sr", "Sr", "Sr", "Sr", "Sr", "Sr", "Sr", "Sr", "Sr", "Sr"], "cell": [[5.71, 0.0, 0.0], [0.0, 5.71, 0.0], [0.0, 0.0, 49.335298]], "positions": [[1.210868, 1.617172, 49.029126], [1.235351, 1.617924, 7.820592], [1.23456, 1.616101, 15.923719], [4.090351, 1.237076, 8.387654], [4.089523, 1.233672, 16.492097], [1.620343, 4.49232, 49.025613], [1.619649, 4.472924, 7.820592], [1.620216, 4.471091, 15.923692], [4.474649, 4.092076, 8.387654], [4.475233, 4.088678, 16.49208], [0.386948, 0.077338, 2.019342], [0.378475, 0.074198, 10.130154], [0.381445, 0.070389, 18.2345], [2.501009, 2.922161, 2.037573], [2.476525, 2.929198, 10.130154], [2.473112, 2.925326, 18.234461], [1.23572, 1.620452, 4.339439], [1.235351, 1.617924, 12.439716], [1.23762, 1.608468, 20.550965], [4.095739, 1.241744, 3.766248], [4.090351, 1.237076, 11.872653], [4.090368, 1.230756, 19.972322], [1.623195, 4.479273, 4.339749], [1.619649, 4.472924, 12.439716], [1.616475, 4.463331, 20.551023], [4.477739, 4.095216, 3.761885], [4.474649, 4.092076, 11.872653], [4.473835, 4.085814, 19.972271], [5.330421, 5.635064, 6.077303], [5.331525, 5.635802, 14.182215], [3.236964, 2.782321, 6.079457], [3.233475, 2.780802, 14.182215], [3.212054, 2.777596, 22.287975], [-0.002409, -0.002966, -0.031764], [0.0, 0.0, 8.104123], [0.000225, -0.002637, 16.208409], [2.855, 2.855, 8.104123], [2.854524, 2.852357, 16.208388], [0.004483, 0.002316, 4.048333], [0.0, 0.0, 12.156185], [-0.00288, -0.006361, 20.260279], [2.855157, 2.859126, 4.057951], [2.855, 2.855, 12.156185], [2.857176, 2.848497, 20.260253], [2.891504, 5.566476, 2.036884], [2.885908, 5.558214, 10.130154], [2.886053, 5.552838, 18.232685], [5.687538, 2.700963, 2.031225], [5.679092, 2.703214, 10.130154], [5.678685, 2.697892, 18.232676], [2.825585, 0.154269, 6.080961], [2.824092, 0.151786, 14.182215], [0.03209, 3.009742, 6.078898], [0.030908, 3.006786, 14.182215], [0.025561, 3.006823, 22.272713], [1.150304, 1.709026, 24.098128], [1.165158, 1.690098, 32.39529], [1.164551, 1.690505, 40.719074], [4.014468, 1.164186, 24.648216], [4.020158, 1.164902, 32.98428], [4.019313, 1.164136, 41.305469], [4.087774, 1.205037, 0.248901], [1.703655, 4.563866, 24.097987], [1.689842, 4.545098, 32.39529], [1.69027, 4.546229, 40.71889], [4.549488, 4.019346, 24.648146], [4.544842, 4.019902, 32.98428], [4.546002, 4.019155, 41.305851], [4.505357, 4.079254, 0.242788], [0.37117, 0.093282, 26.445739], [0.380306, 0.093417, 34.770474], [0.375437, 0.093193, 43.096807], [2.482951, 2.948328, 26.44578], [2.474694, 2.948417, 34.770474], [2.477244, 2.948225, 43.089565], [1.164163, 1.691771, 28.819029], [1.165158, 1.690098, 37.145659], [1.157042, 1.699812, 45.458169], [4.017426, 1.163401, 28.236355], [4.020158, 1.164902, 36.556668], [4.015589, 1.161148, 44.883843], [1.690237, 4.546692, 28.819112], [1.689842, 4.545098, 37.145659], [1.697605, 4.553287, 45.455753], [4.546966, 4.018499, 28.23638], [4.544842, 4.019902, 36.556668], [4.54827, 4.017704, 44.88814], [5.352001, 5.632736, 22.28794], [5.330474, 5.617533, 30.608777], [5.329694, 5.616583, 38.931853], [5.340354, 5.627359, 47.256375], [3.234207, 2.762457, 30.608743], [3.235306, 2.761583, 38.931853], [3.222063, 2.767345, 47.244451], [0.003773, 0.001053, 24.369559], [0.0, 0.0, 32.689785], [-0.000657, 0.000238, 41.01323], [2.85033, 2.856015, 24.369549], [2.855, 2.855, 32.689785], [2.855555, 2.855263, 41.010869], [2.85938, 2.852515, -0.02787], [-0.001748, 0.00108, 28.52848], [0.0, 0.0, 36.851163], [0.001219, -8.3e-05, 45.177221], [2.856088, 2.856125, 28.528458], [2.855, 2.855, 36.851163], [2.852314, 2.853333, 45.166778], [2.878267, 5.545492, 26.442257], [2.880512, 5.541833, 34.770474], [2.879006, 5.542087, 43.094015], [5.686061, 2.690503, 26.442299], [5.684488, 2.686833, 34.770474], [5.684804, 2.687365, 43.09546], [2.828829, 0.151698, 22.272775], [2.829012, 0.168512, 30.607889], [2.829488, 0.168167, 38.931853], [2.825394, 0.153065, 47.26125], [0.025727, 3.023448, 30.607971], [0.025512, 3.023167, 38.931853], [0.021903, 3.012535, 47.265632]]}}, "run_times": ["r²SCAN relaxation of a strained layer in the DFT code, 4 runs (20 atoms): 45 to 127 s each on 16 vCPUs (Intel Xeon).", "r²SCAN bands and permittivity of a strained layer in the DFT code, 2 runs (20 atoms): 84 to 296 s each on 16 vCPUs (Intel Xeon).", "r²SCAN, HSE06, dielectric-dependent hybrid and spin–orbit levels of a strained layer in the DFT code, 2 runs (20 atoms): 171 to 183 s each on 16 vCPUs (Intel Xeon).", "r²SCAN relaxation of the superlattice (120 atoms): 193 s on 16 vCPUs (Intel Xeon)."]}